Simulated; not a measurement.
{"formula": "BaAg10Zn2", "space_group": "Fmmm", "property": "electric field gradients and quadrupole couplings", "method": {"name": "r²SCAN", "program": "dft", "known_error": "In our tests on 74 crystals, 83 quadrupole couplings of various elements lay typically 10% from the measured ones, and within 25% four times in five, though small ones can be far off."}, "notes": ["The gradients are for atoms at rest. Vzz is the tensor's principal value of largest size. A coupling is the size of eQVzz/h, for the isotope's tabulated quadrupole moment Q (Stone, IAEA, INDC(NDS)-0833, 2021). A site's number counts its element's sites in the structure's order."], "caution": "Some of these results are doubtful; see the notes after them.", "values": {"sites": {"Ba": {"Vzz_1e21_V_per_m2": 2.94, "asymmetry": 0.92, "isotope": "137Ba", "quadrupole_coupling_size_MHz": 16.7, "highest_NQR_line_MHz": 9.48}, "Ag1": {"Vzz_1e21_V_per_m2": 10.9, "asymmetry": 0.57}, "Ag2": {"Vzz_1e21_V_per_m2": -6.49, "asymmetry": 0.19}, "Ag3": {"Vzz_1e21_V_per_m2": 5.3, "asymmetry": 0.43}, "Zn": {"Vzz_1e21_V_per_m2": -2.31, "asymmetry": 0.84, "Vzz_axis": "at 35° to its shortest bond (to Ag)", "isotope": "67Zn", "quadrupole_coupling_size_MHz": 6.82, "highest_NQR_line_MHz": 1.85}}}, "structure": {"cell": {"a": 5.399, "b": 13.112, "c": 14.074}, "sites": [["Ba", "4a", 0, 0, 0], ["Ag", "8e", 0.25, 0.25, 0], ["Ag", "16m", 0, 0.1123, 0.3783], ["Ag", "16m", 0, 0.1751, 0.1782], ["Zn", "8d", 0.25, 0, 0.25]], "relaxed_in": "r²SCAN", "starting_structure": "a calculated one from the Alexandria database"}, "ground_state": {"method": "r²SCAN", "program": "dft", "energy_above_hull_meV_per_atom": 18, "magnetic_order": "none"}, "notes_on_the_results": {"notes": ["At Ba, Ag1, Ag2 and Ag3, a coarser mesh of k-points may change the gradient by up to a quarter, or by 0.04 × 10²¹ V/m² where it is small.", "Where the asymmetry is near 1, Vzz's sign and axis say little."]}, "run_times": {"this_property": ["r²SCAN single point with electric field gradients, 2 runs (13 atoms): 10 s (375 k-points) and 30 s (864 k-points) on 16 vCPUs (AMD EPYC)."]}}